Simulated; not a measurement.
{"formula": "C10H12Br6N4O", "space_group": "Fdd2", "property": "effective masses", "method": {"name": "r²SCAN+rVV10 without spin–orbit coupling or phonons, as the bare bands' conductivity masses, averaged over each edge's carriers at 300 K", "program": "The DFT code and BoltzTraP2 26.3.1"}, "notes": ["A carrier's mass is the harmonic mean over directions.", "The distance to the next band is the least at one k-point, among the states within 0.1 eV of the edge.", "Values are capped at 50 mₑ. A heavier mass is only rough, and the interpolation's noise can make it far too light.", "Coordinates of k are in the reciprocal axes of the conventional cell.", "The remaining notes are on the crystal's structure and ground state.", "In a crystal of molecules, the gap in r²SCAN+rVV10 was typically 35 to 45% narrower than by G₀W₀ in our tests."], "caution": "Some of these results are doubtful; see the notes after them.", "values": {"electron_mass_mₑ": 6.1, "electron_masses_by_direction_mₑ": {"along a": 3.0, "along c": 6.3, "along b": "over 50"}, "electron_density_of_states_mass_mₑ": 7.3, "effective_density_of_conduction_states_at_300_K_per_cm3": 5e+20, "conduction_bottom_at": "zone-boundary point k = (0.5, 0.5, 0.5)", "distance_to_the_next_conduction_band_eV": 0.0, "hole_mass_mₑ": 9.5, "hole_masses_by_direction_mₑ": {"along c": 5.8, "along b": 9.1, "along a": 31}, "hole_density_of_states_mass_mₑ": 9.5, "effective_density_of_valence_states_at_300_K_per_cm3": 7.3e+20, "valence_top_at": "zone-boundary point k = (0.5, 0.5, 0.5)", "distance_to_the_next_valence_band_eV": 0.0}, "structure": {"cell": {"a": 12.014, "b": 48.548, "c": 6.177}, "sites": [["C", "16b", 0.0573, 0.077, 0], ["C", "16b", 0.0581, 0.1054, 0.9804], ["C", "16b", 0.0903, 0.3247, 0.9197], ["C", "16b", 0.1099, 0.0612, 0.8431], ["C", "16b", 0.1122, 0.1164, 0.8007], ["H", "16b", 0.0171, 0.0672, 0.1375], ["H", "16b", 0.0525, 0.4912, 0.7487], ["H", "16b", 0.0188, 0.1185, 0.1002], ["H", "16b", 0.048, 0.2768, 0.1627], ["H", "16b", 0.0673, 0.023, 0.9801], ["H", "16b", 0.1062, 0.0212, 0.7211], ["O", "8a", 0, 0, 0.1471], ["N", "16b", 0.0897, 0.3516, 0.8974], ["N", "16b", 0.1203, 0.0317, 0.8643], ["Br", "16b", 0.0154, 0.3039, 0.7038], ["Br", "16b", 0.1223, 0.2249, 0.8002], ["Br", "16b", 0.122, 0.1552, 0.7699]], "relaxed_in": "r²SCAN+rVV10", "starting_structure": "a measured one from the Crystallography Open Database"}, "ground_state": {"method": "r²SCAN+rVV10", "program": "dft", "energy_above_hull_meV_per_atom": 218, "magnetic_order": "none"}, "notes_on_the_results": {"notes": ["Electrons, whose edge lies at the zone-boundary point k = (0.5, 0.5, 0.5): 3.00 mₑ along a, 6.31 along c and over 5000 along b, with a harmonic mean of 6.10. Their density-of-states mass, with all bands and valleys, is 7.32 mₑ. At the edge's own wavevector, the next band lies 0.21 eV higher. Among the states within 0.1 eV of the edge, that vertical distance falls to zero.", "A check of the slopes at some points suggests that the interpolation makes the electrons about 8% too heavy."], "on_the_method": {"known_error": "We have no test on crystals of molecules or on bands as narrow as its electrons' and holes', whose masses depend strongly on the functional, and whose real carriers often hop as small polarons."}}, "run_times": {"this_property": ["r²SCAN+rVV10 single point with band energies, 6 runs (66 atoms, 15 k-points): from 21 s (bands at 2 k-points) to 9.6 min (bands at 320 k-points) on 16 vCPUs (Intel Xeon), summing to 24 min.", "BoltzTraP2, band interpolation and Boltzmann transport (66 atoms, 20 bands, 222 irreducible k-points): 6 s on 4 vCPUs (AMD EPYC).", "Together these used 6.5 vCPU-hours."]}}